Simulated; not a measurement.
{"title": "Electromigration: the electrons' wind on dissolved Mg as it jumps into a vacancy of Mo", "method": "Plane-wave PAW DFT, at 570 eV with a Fermi–Dirac smearing of 0.1 eV and no spin–orbit coupling, in a cell of 64 sites at the cold lattice. r²SCAN relaxed this named jump's ends, from shaken starts, and its path, by a nudged elastic band of five images, and searched its start and top for lower electronic states. Other routes through the crystal weren't searched here. On a spline through that band, and with no further relaxation, 9 images (half of them by symmetry) gave self-consistent Hamiltonians on 5×5×5 k-points, which the program projected on s, p and d orbitals on 2×2×2. The highest energy is that of a parabola through the top three. The wind is from our own script, and not from that program. It sets each Hamiltonian into the infinite crystal, solves for the scattered waves at the Fermi level (broadened by 0.06 eV) to all orders, fills them as a current would with one relaxation time for all, and sums their work on the atom and its yielding neighbours. Between images it interpolates the Hamiltonians by a cubic, and takes more points of that wherever the force peaks. PBEsol, RPBE and LAK take the same path, scaled to each one's own volume of the crystal, and start from the same spin state. This is a jump in the bulk, whereas atoms in a thin line mostly move along its boundaries and faces. LAK's energies aren't given.", "our tests": "From cells of 64 sites to ones of 108 or 125, r²SCAN's K changed by 1 to 11% for the own atoms of Al, Cu and Mo, by 9 µΩ·cm (over half of a value near zero) for Rh's, and by 40% for Ni in NiAl. From about 100 sites to twice as many, it changed by 7% for that jump and by 4% for one of Al in CuAl2. Twice as many images changed it by 2% or less for Mn in Cu and Nb in Al3Nb, by 3 and 12 µΩ·cm (17% and nearly all, of values near zero) for Ir in IrAl and Rh in RhSi, and by 6 to 48% for Co in Cu, Rh, Ir, W and Co2Si, whose electronic state seems to switch on the way. A band of 11 images changed it by at most 5% in five crooked jumps, and twice the broadening raised Mo's by 11%. On unrelaxed jumps in PBEsol, a rough second route through the program's own linear response gave the force at the top within about 15% in Cu and Al and 35% in Mo. The single relaxation time is untested, and matters most where electrons and holes nearly cancel.", "lab check": "This method missed its lab check. Against 14 firmly measured effective charges times resistivities, nearly all in noble or simple metals, the main method had the wrong sign in 1 (sodium, whose cold cell distorted), and erred by a factor of 1.7 on average, with a wrong sign counted as tenfold. Against 14 less certain ones it had the wrong sign in 4, and the factor was 3.3. In transition metals its sign was wrong in 3 of 4. Most measurements include the direct force, and laboratories differ severalfold. We found none for Ru, Mo, Rh, Ir, W or a compound.", "host": {"formula": "Mo", "structure": "bcc", "space group": "Im-3m (229)", "a, b and c in r²SCAN, Å": [3.151, 3.151, 3.151]}, "jump": {"sites": "from the Mo site to another", "length, Å": 2.73, "in units of a, b and c": [0.5, 0.5, 0.5]}, "result": {"about": "K is the current's work over the whole jump, divided by the jump's length, the charge e and the current density. It's negative where the atom is pushed along the electrons' flow, towards the anode, and K over the metal's resistivity is the wind's part of this jump's effective charge Z*. The field's direct force isn't in it. An element's measured Z* combines all the jumps that carry it through the crystal, and a solute's also has the flow of vacancies around it.", "the wind's coefficient K, in µΩ·cm, for a current along the jump": {"r²SCAN": 19, "PBEsol": 20, "RPBE": 20, "LAK": 15}, "K with the Fermi level 0.05 eV lower and higher, in r²SCAN": [18, 19], "direction": "The direction is uncertain, as a value lies within 20 µΩ·cm of zero or changes sign with the Fermi level. K's real sign may be the opposite, since this method often had the wrong sign against the few, uncertain measurements in transition metals.", "the size of its mean force at 10 MA/cm², in r²SCAN, eV/µm": 0.019, "the highest energy over the start, with no current, eV": {"r²SCAN": 0.68, "PBEsol": 0.6, "RPBE": 0.57}, "rates": {"about": "The common logarithm of (kT/h) exp(−E/kT), per second, for this jump once the vacancy is there, with the highest energy as E. The prefactor is assumed, so it may be a power of ten or two off. In our tests, larger cells changed such barriers by up to 7%, or by up to about 2.5 powers of ten at 105 °C.", "105 °C": {"r²SCAN": 3.8, "PBEsol": 4.9, "RPBE": 5.3}, "400 °C": {"r²SCAN": 8.1, "PBEsol": 8.7, "RPBE": 8.9}}}, "along the path, in r²SCAN": {"the atom's progress along the jump at each image, Å": [0.17, 0.46, 0.76, 1.06, 1.36, 1.67, 1.97, 2.27, 2.56], "energy at each image, eV": [0.0, 0.12, 0.37, 0.59, 0.68, 0.59, 0.37, 0.12, 0.0], "K in each stretch between images, µΩ·cm": [54, 28, 6, -2, -2, 6, 28, 54], "its nearest atoms in r²SCAN, Å": {"at the start": ["3 Mo at 2.75", "1 Mo at 2.80", "2 Mo at 2.81", "1 Mo at 2.93", "3 Mo at 3.04", "3 Mo at 3.21"], "at the top": ["6 Mo at 2.70"]}, "the whole defect's resistivity, µΩ·cm per at.%": {"by our script, with Ziman's formula, along the jump": {"at the start": 9.94, "at the middle image": 10.4}, "at the start, as a mean over directions": {"by that formula": 12.5, "by the program's own solver, in r²SCAN": 10.7}}}, "series": ["The electrons' wind on dissolved Mg in conductors for wiring", "The electrons' wind on atoms that jump 2.73 Å into a vacancy of Mo"], "structures, in r²SCAN": {"crystal": {"primitive vectors, Å": [[-1.5755, 1.5755, 1.5755], [1.5755, -1.5755, 1.5755], [1.5755, 1.5755, -1.5755]], "atoms, Å": ["Mo 0 0 0"], "supercell, in primitive vectors": [[4, 0, 0], [0, 4, 0], [0, 0, 4]]}, "the jump's two sites, Å": [[0.0, 0.0, 0.0], [1.5755, 1.5755, 1.5755]], "the atom and its nearest at the start, from its first site": ["Mg 0.097 0.096 0.097", "Mo -1.611 1.618 1.618", "Mo 1.617 1.618 -1.611", "Mo 1.618 -1.612 1.619", "Mo 1.598 -1.579 -1.578", "Mo -1.58 -1.581 1.597", "Mo -1.579 1.598 -1.579", "Mo -1.595 -1.594 -1.595", "Mo 3.13 0.007 0.007", "Mo 0.006 3.131 0.005", "Mo 0.008 0.006 3.132", "Mo 0 -3.112 -0.001", "Mo -3.113 0 -0.002", "Mo -0.001 0 -3.113", "Mo 0.011 3.132 3.131", "Mo 3.134 0.011 3.133", "Mo 3.133 3.134 0.011"], "the atom and its nearest at the top, from its first site": ["Mg 0.788 0.788 0.788", "Mo 1.62 -1.645 1.622", "Mo 3.221 -0.044 -0.045", "Mo -1.645 1.619 1.621", "Mo -0.044 3.221 -0.046", "Mo 1.62 1.621 -1.646", "Mo -0.045 -0.045 3.222", "Mo 0.009 3.111 3.108", "Mo 1.567 -1.535 -1.533", "Mo -1.535 1.567 -1.534", "Mo 3.111 0.008 3.11", "Mo -1.536 -1.538 1.567", "Mo 3.111 3.113 0.009", "Mo 1.572 4.68 1.572", "Mo 0.003 -3.104 0.003", "Mo -3.105 0.003 0.001", "Mo 4.68 1.572 1.575", "Mo 1.574 1.572 4.68", "Mo 0.002 0.003 -3.105", "Mo 3.15 3.149 3.151", "Mo -1.575 -1.573 -1.576"]}, "run_times": ["r²SCAN relaxation of the perfect crystal (1 atoms): 5 s on 8 vCPUs (AMD EPYC).", "r²SCAN relaxations and nudged elastic band in the DFT code (63 atoms): 2,392 s on 16 vCPUs (AMD EPYC).", "r²SCAN single points along a jump, with their models in local orbitals, in the DFT code (63 atoms): 572 s on 16 vCPUs (AMD EPYC).", "PBEsol stresses of the perfect crystal, for its volume, in the DFT code (1 atoms): 10 s on 8 vCPUs (AMD EPYC).", "PBEsol single points along a jump, with their models in local orbitals, in the DFT code (63 atoms): 675 s on 16 vCPUs (Intel Xeon).", "RPBE stresses of the perfect crystal, for its volume, in the DFT code (1 atoms): 6 s on 8 vCPUs (AMD EPYC).", "RPBE single points along a jump, with their models in local orbitals, in the DFT code (63 atoms): 738 s on 16 vCPUs (Intel Xeon 6975P-C).", "LAK stresses of the perfect crystal, for its volume, in the DFT code (1 atoms): 7 s on 8 vCPUs (AMD EPYC).", "LAK single points along a jump, with their models in local orbitals, in the DFT code (63 atoms): 557 s on 16 vCPUs (AMD EPYC).", "r²SCAN residual resistivity in the DFT code (63 atoms): 194 s on 16 vCPUs (Intel Xeon)."]}